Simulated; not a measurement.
{"formula": "Zr3Sn2Se8", "space_group": "C2/m", "property": "point defect", "of": {"defect": "Zr vacancy", "site": ["Zr", "2a", 0, 0, 0]}, "method": {"name": "HSE06 supercell at one k-point, with the atoms held where r²SCAN+rVV10 left them after a search in PBEsol, and corrected for its size", "program": "VASP 6.6.1, with our DFT code for the band gap and the permittivities, and pydefect 0.10.1 for the correction"}, "notes": ["Charges from +4 to −4 were calculated, in a supercell of 52 atoms whose images lie 10.2 Å apart. There, at one mean-value k-point, away from Γ, VASP relaxed 42 defect structures with PBEsol, and then, with r²SCAN+rVV10, the best at each charge that the defect held. A relaxation stops, often at its first step in the second functional, once it is predicted to gain under 4 meV more in the first or 8 meV in the second, and that gain is counted. One that runs out of steps may have up to 50 meV left. The size correction (after Kumagai and Oba) uses a static permittivity of 35 to 97 by axis. Of two sites it is on the one that is lowest at a charge of −4, by 0.60 eV in PBEsol. Its other charges were started only there, and on another site its levels may differ.", "VASP then ran HSE06 on six of the defect's structures and on the perfect cell, with the atoms held. Those are the states that were stable in r²SCAN or might become so, and the hybrid hasn't tested any other charge. The valence-band top is the perfect cell's highest level, moved by r²SCAN's step from its k-point to the true top, and the gap of 0.9 eV is HSE06's by our DFT code. These values leave out spin–orbit coupling, which hardly changes the ground state's gap.", "Only the nearest neighbours are listed, so longer bonds may be left out."], "caution": "Some of these results are doubtful; see the notes after them.", "structure": {"cell": {"a": 14.494, "b": 7.68, "c": 6.749, "beta": 107.25}, "sites": [["Zr", "2a", 0, 0, 0], ["Zr", "4h", 0, 0.2623, 0.5], ["Sn", "4i", 0.2513, 0, 0.8341], ["Se", "4i", 0.1093, 0, 0.3982], ["Se", "4i", 0.3835, 0, 0.5614], ["Se", "8j", 0.1119, 0.2426, 0.9013]], "relaxed_in": "r²SCAN+rVV10", "starting_structure": "a calculated one from the Alexandria database"}, "values": {"host_band_gap_eV": 0.9}, "ground_state": {"method": "r²SCAN+rVV10", "program": "our DFT code", "energy_above_hull_meV_per_atom": 82, "magnetic_order": "none"}, "notes_on_the_results": {"notes": ["As the Fermi level rises through the gap, the defect's charge seems to go from +2 to 0, then −2, then −4. (+2/0) isn't settled, and came out 0.14 eV above the valence-band top and 0.76 eV below the conduction-band bottom. It takes more than one electron at once, but there the charge +1 lies 0.03 eV higher, so near that a negative U isn't shown. (0/−2) isn't settled: at a charge of −1, its hole might trap itself in so polar a crystal, and no distortion that would trap it was calculated. Whatever that state's energy, the charges 0 and −2 cross 0.19 eV above the valence-band top and 0.71 eV below the conduction-band bottom. The charge of 0 may not be stable at all, since the state at a charge of −1 may lie lower. (−2/−4) isn't settled: at a charge of −3, not every starting structure settled in the search for a distortion that traps its hole. Whatever that state's energy, the charges −2 and −4 cross 0.27 eV above the valence-band top and 0.63 eV below the conduction-band bottom. The charge of −2 may not be stable at all, since the state at a charge of −3 may lie lower.", "Counting from the valence-band top, the study from r²SCAN+rVV10's energies, in the same gap, has (+1/0) at 0.01 eV; (0/−2) unsettled at 0.08 eV; (−2/−4) unsettled at 0.08 eV.", "At a charge of −4, its 6 nearest Se (at first 2.68 Å away) move by under 0.05 Å on average. At a charge of −2, its 6 nearest Se (at first 2.68 Å away) move by up to 0.2 Å outwards and 0.6 Å inwards, and two Se have formed a bond of 2.41 Å. At a charge of 0, one Se atom nearby moves 1.8 Å, and then has 1 Se at 2.41 Å and 1 Zr at 2.69 Å, while 2 other Se atoms move 1.0 to 1.2 Å, and 4 atoms have between them formed 2 Se–Se bonds of 2.41 to 2.52 Å. At a charge of +2, one Se atom nearby moves 2.1 Å towards the site, and then has 2 Se at 2.41 Å and 1 Zr at 2.91 Å, and 5 atoms have between them formed 3 Se–Se bonds of 2.42 Å.", "At a charge of −2 or above, the vacancy's holes can bond the anions around it in many ways. So further starting structures brought those anions together, or moved one towards the empty site. The most promising new structures, if any, were also relaxed in r²SCAN+rVV10, and count where it finds them clearly lower. A still lower one isn't ruled out. That near the valence-band top, and at so high a charge, (+2/0) may not lie in the gap at all, given the error of the correction for the cell's size. Not every starting structure settled in the search for a distortion that traps a hole at a charge of −4, so a lower state at a charge of −3 may have been missed.", "The study in r²SCAN has these doubts, which the hybrid hasn't tested. With the Fermi level at the valence-band top, Sn on Zr's site and a distant vacancy of Sn together cost 0.8 eV less, so there this vacancy may turn into such a pair.", "The remaining notes are on the crystal's structure and ground state.", "At its size, the gap in r²SCAN+rVV10 is typically 20 to 40% too narrow, by our tests, and can be under half the real one."], "on_the_method": {"known_error": "This sort of defect wasn't checked systematically, but donors' levels deeper than 0.1 eV were 0.3 eV from measured ones on average, and anion vacancies' 0.5 eV."}}, "run_times": {"this_property": ["Our DFT code, r²SCAN single point, 2 runs (13 atoms): 13 s (30 k-points) and 20 s (120 k-points) on 4 vCPUs (Intel Xeon).", "Our DFT code, r²SCAN single point with band energies, 2 runs (13 atoms, 72 k-points): 12 s (bands at 37 k-points) and 16 s (bands at 117 k-points) on 16 vCPUs (AMD EPYC).", "Our DFT code, r²SCAN single point with band energies, 2 runs (13 atoms): 17 s (60 k-points, bands at 4 k-points) and 19 s (72 k-points, bands at 17 k-points) on 4 vCPUs.", "Our DFT code, HSE06 single point with band energies (13 atoms, 48 k-points, bands at 3 k-points): 7.1 min on 16 vCPUs (Intel Xeon).", "Our DFT code, r²SCAN DFPT Γ-point phonons, permittivity and Born charges with their ground state (13 atoms, 72 k-points, 252-point k-mesh for the density and further k-points of its own for the field's response): 5.4 min on 16 vCPUs (Intel Xeon).", "pydefect, finite-size charge corrections, 46 runs: 1 to 4 s each on 4 vCPUs, summing to 1.9 min.", "Its runs, timed or not, include those on the perfect crystal, and the semilocal search for the defect's structures."]}}